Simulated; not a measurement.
{"property": "migration barrier of a dopant or an impurity", "host": "TiO2", "host_structure": "anatase", "guest": "Cr", "defect": "interstitial Cr", "charge": 3, "unpaired_electrons": 3, "choice_of_charge": "A rough first look in r²SCAN tried the charges +3, +2, +1 and 0, and set aside +1 and 0, for which it had no lowest form that held its carriers. This one was taken as the lowest of the rest over part of the gap. It needn't be the stable one at a given Fermi level.", "definition": "The highest point of the lowest path that was found on which the guest can travel without end in at least one direction, counted from the defect's lowest form (a form is a relaxed local minimum), at a fixed charge and spin. As for diffusion in equilibrium, the path needn't pass through that form, though a guest that starts there has to get out of it first. The guest may take a host atom's site while that atom stays beside it (within 3.3 Å for the lowest form, unless the path has a lower one, and about 4.7 Å on the way, or 0.3 Å more in the larger cell). It leaves out the energy to form the defect, and any trapping at others.", "method": "Plane-wave PAW DFT in our DFT code, on the host's r²SCAN lattice, with the supercell fixed and all atoms free. Forms were relaxed from many starts and joined by climbing-image elastic bands, in r²SCAN at 420 eV, in 96 sites with one mean-value k-point. The search then went on from its low forms and hops in 216 sites with one mean-value k-point. In all it took 78 relaxations and 56 bands in r²SCAN. r²SCAN's barrier is from single points on the deciding structures, at 520 eV with 2×2×2 k-points. HSE06's adds to each of those the change from r²SCAN to HSE06 in the 96-site cell, where both relaxed the forms and the bands. HSE06 had no search of its own. The number of unpaired electrons was held, and a path on which it changes could be lower. A charged cell has a uniform background, and no correction, which would nearly cancel in a barrier. There is no zero-point, thermal, spin–orbit or added dispersion term.", "known_errors": "Against measured barriers of interstitials, r²SCAN missed 13 in covalent semiconductors, mostly silicon, by 0.11 eV on average (at worst 0.75 too low); 5 of H, Li and He in TiO₂, SnO₂ and In₂O₃ by 0.42 eV on average (at worst 1.15 too low); and 10 loosely measured ones, most in nitrides, by 0.43 eV on average (at worst 1.15 too low). HSE06 did about as well. None was of a halogen or in HfO₂, ZrO₂ or Al₂O₃, and a measured barrier can include trapping or be along a harder direction. The search can miss a lower form or path. A second one, with other random starts and twice the effort, moved 3 of 97 barriers by over 0.1 eV. VASP, on the same structures, came within 0.02 eV of 18 r²SCAN barriers of closed-shell defects in hosts with a gap, on average, and 0.11 at worst.", "migration_barrier_eV": {"r2SCAN": 1.08, "HSE06": 1.18}, "r2SCAN_barrier_is_for_travel": "in all three dimensions", "directions": {"about": "These are r²SCAN's as relaxed, and those by extent count from form A. Directions and planes are in the conventional cell, and stand for their equivalents, which together may span more dimensions than one path does. All but the lowest had a lighter search, and so are upper bounds.", "r2SCAN_barriers_by_extent_of_travel_eV": {"in all three dimensions": 1.08}}, "path": {"about": "Structures and energies here are r²SCAN's as relaxed, before the final single points, and energies count from form A. A letter stands for all of a form's copies by symmetry, and a hop may be taken either way. Up to five of the lowest forms are listed, with those on the path. Other atoms than those named may lie well off their sites.", "forms": {"A": {"r2SCAN_energy_eV": 0.0, "is": "Cr between the sites. Nearest to the guest are 6 O at 1.93 to 2.06 Å."}, "B": {"r2SCAN_energy_eV": 0.11, "is": "Cr between the sites. Nearest to the guest are 5 O at 1.91 Å."}, "C": {"r2SCAN_energy_eV": 0.12, "is": "Cr between the sites. Nearest to the guest are 6 O at 1.90 to 2.00 Å."}, "D": {"r2SCAN_energy_eV": 0.16, "is": "Cr on a site of Ti, with a displaced Ti atom 2.8 Å from it. Nearest to the guest are 6 O at 1.90 to 2.03 Å."}, "E": {"r2SCAN_energy_eV": 0.27, "is": "Cr on a site of Ti, with a displaced Ti atom 2.8 Å from it. Nearest to the guest are 6 O at 1.89 to 2.03 Å."}}, "hops": [{"hop": 1, "between": ["C", "A"], "largest_moves": "Cr by 1.5 Å", "r2SCAN_energies_along_it_eV": [0.12, 1.08, 0.4, 0.15, 0.12, 0.0], "is_the_highest": true, "its_moments_or_occupations_change_on_the_way": true}], "a_sequence_of_hops_that_repeats": [1, 1], "at_the_highest_saddle": "Nearest to the guest are 5 O at 1.88 to 2.13 Å."}, "r2SCAN_as_relaxed_by_sites_in_the_supercell_eV": {"96": 0.97, "216": 1.08, "96, for the larger cell's form and saddle": 0.97}, "structures": {"about": "The cells are the host's r²SCAN ones. The atoms are those within 4.5 Å of the guest, in Å from it, as r²SCAN relaxed them. The saddle needn't lie beside the lowest form.", "space_group": "I4_1/amd (141)", "conventional_cell_ang": [[3.778, 0.0, 0.0], [0.0, 3.778, 0.0], [0.0, 0.0, 9.583]], "supercell_ang": [[0.0, 11.334, -9.583], [-11.334, 0.0, -9.583], [-11.334, 0.0, 9.583]], "lowest_form": ["Cr 0.00 0.00 0.00", "O -1.92 0.00 0.24", "O 0.00 1.92 -0.24", "O 1.92 0.00 0.24", "O 0.00 -1.92 -0.24", "O 0.00 0.00 2.06", "O 0.00 0.00 -2.06", "Ti -2.04 -2.04 0.00", "Ti -2.04 2.04 0.00", "Ti 2.04 2.04 0.00", "Ti 2.04 -2.04 0.00", "Ti 1.90 0.00 2.33", "Ti 0.00 -1.91 -2.33", "Ti 0.00 1.91 -2.33", "Ti -1.91 0.00 2.33", "O 1.99 -1.90 1.95", "O 1.99 1.90 1.95", "O -1.90 -1.99 -1.95", "O 1.90 -1.99 -1.95", "O 1.90 1.99 -1.95", "O -1.90 1.99 -1.95", "O -1.99 -1.90 1.95", "O -1.99 1.90 1.95", "O -3.84 -1.92 -0.41", "O 1.92 3.84 0.41", "O 1.92 -3.84 0.41", "O 3.84 1.92 -0.41", "O -3.84 1.92 -0.41", "O -1.92 3.84 0.41", "O 3.84 -1.92 -0.41", "O -1.92 -3.84 0.41"], "highest_saddle": ["Cr 0.00 0.00 0.00", "O 1.75 -0.44 -0.52", "O -0.13 1.36 -1.30", "O -0.17 -0.62 1.83", "O -1.90 -0.38 -0.41", "O 1.36 1.31 0.98", "O -0.13 -2.10 -1.18", "Ti 1.93 -0.53 1.65", "Ti 1.93 1.56 -1.00", "O -2.00 1.44 1.12", "Ti -2.21 -0.47 1.63", "Ti -2.18 1.55 -0.92", "Ti 1.80 -2.42 -0.90", "O 1.87 -2.33 1.11", "Ti -2.06 -2.38 -0.86", "O -2.18 -2.33 1.12", "Ti -0.16 1.48 -3.31", "O -0.13 -0.43 -3.66", "O 1.77 1.51 -2.88", "O 1.81 3.33 -0.47", "O -2.05 1.50 -2.85", "O -0.17 3.37 1.92", "Ti -0.16 -0.47 3.92", "O -2.05 3.34 -0.47", "O 1.76 -0.46 3.51", "Ti -0.15 -2.32 -3.27", "Ti 1.68 3.35 1.51", "O -2.06 -0.44 3.51", "O 1.74 -2.40 -2.84", "O 3.71 1.42 -1.28", "O 3.70 -0.32 1.93", "O -2.01 -2.36 -2.82", "Ti -2.06 3.33 1.54", "O -3.97 1.40 -1.27", "O -4.00 -0.40 1.94"]}, "warnings_in_any_run_including_those_set_aside": {"cutoff_below_recommended": "The cutoff of 420 eV is below the recommended 500 eV.", "changed_orbitals": "An atom's p, d or f electrons moved to other orbitals or atoms between two SCF runs.", "changed_spin": "The magnetic moment of an atom or the cell changed by 0.2 Bohr magnetons between two SCF runs.", "neb_electronic_states": "The barrier may be based on energies from two different electronic states.", "neb_end_point": "The first end point is at least 0.286 eV higher than another geometry on the same side of the energy maximum, so the barrier from this end point is underestimated."}, "run_times": ["a first look at one charge, with several r²SCAN relaxations side by side, in our DFT code (97 atoms): 643 s on 16 vCPUs (AMD EPYC).", "a stretch of the search, which is many r²SCAN relaxations and elastic bands, in our DFT code, 5 runs (97 to 217 atoms): 834 to 6,382 s each on 16 vCPUs (AMD EPYC).", "r²SCAN single point, in our DFT code, 4 runs (97 atoms): 23 to 32 s each on 16 vCPUs (AMD EPYC).", "r²SCAN single point, at the higher cutoff and on the finer mesh, in our DFT code, 4 runs (217 atoms): 435 to 538 s each on 16 vCPUs (AMD EPYC).", "relaxations in r²SCAN and then in HSE06, in our DFT code, 3 runs (97 atoms): 218 to 334 s each on 16 vCPUs (AMD EPYC).", "elastic bands in r²SCAN and then in HSE06, with their ends' relaxations, in our DFT code (97 atoms): 1,383 s on 16 vCPUs (AMD EPYC).", "HSE06 single point, in our DFT code (97 atoms): 172 s on 16 vCPUs (AMD EPYC)."]}